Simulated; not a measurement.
{"formula": "RbLi2ScCl6", "space_group": "R-3", "property": "spin–orbit splittings at the band edges", "method": {"name": "r²SCAN with spin–orbit coupling", "program": "dft", "known_error": "In our tests on 11 semiconductors with no atom heavier than tellurium, r²SCAN's split-off energies were typically 5% under the measured ones (in Carrier and Wei, arXiv:cond-mat/0403409), while its gaps are usually too narrow, and its spin splittings have had only one test against measurement (Sakano et al., arXiv:1205.3005)."}, "notes": ["The bands, and so the gap, were made self-consistent with spin–orbit coupling, with no atom moved.", "The crystal has an inversion, which with time reversal keeps every level twofold, so no band's spins are split.", "Coordinates of k are in the reciprocal axes of the conventional cell.", "The remaining notes are on the crystal's structure and ground state.", "The gap of a halide in r²SCAN+rVV10 is typically 25 to 35% too narrow, by our tests."], "values": {"r²SCAN_gap_without_the_coupling_eV": 4.55, "r²SCAN_gap_with_the_coupling_eV": 4.5, "valence_top_at": "Γ", "conduction_bottom_at": "zone-boundary point k = (0, 0.5, 1)", "valence_spin_splitting_meV": 0, "valence_spin_splitting_coefficient_α_eV_Å": 0, "conduction_spin_splitting_meV": 0, "conduction_spin_splitting_coefficient_α_eV_Å": 0}, "structure": {"cell": {"a": 6.336, "c": 23.138}, "sites": [["Rb", "3a", 0, 0, 0], ["Li", "6c", 0, 0, 0.1702], ["Sc", "3b", 0, 0, 0.5], ["Cl", "18f", -0.0015, 0.324, 0.5605]], "relaxed_in": "r²SCAN+rVV10", "starting_structure": "a calculated one from the Alexandria database"}, "ground_state": {"method": "r²SCAN+rVV10", "program": "dft", "energy_above_hull_meV_per_atom": 23, "magnetic_order": "none"}, "notes_on_the_results": {"notes": ["Without the coupling, the conduction edge at the zone-boundary point k = (0, 0.5, 1) has three levels within 136 meV. With it, the second pair of levels there lies 108 meV higher than the first, and the third 140 meV higher. The closest fit to one threefold level has a split-off energy of 23 meV. That doesn't count as a value, since unrelated levels can fit so small an energy by chance.", "Without the coupling, the valence edge isn't a threefold level that lies clear of the other bands, so it gets no split-off energy."]}, "run_times": {"this_property": ["r²SCAN single point, 2 runs (10 atoms): 7 s (49 k-points) and 17 s (196 k-points) on 4 vCPUs (Intel Xeon).", "r²SCAN single point with band energies, 2 runs (10 atoms, 49 k-points): 10 s (bands at 25 k-points) and 14 s (bands at 51 k-points) on 4 vCPUs (Intel Xeon).", "r²SCAN+SOC single point with band energies (10 atoms, 49 k-points, with a search for the band edges over many further k-points): 12 s on 16 vCPUs (Intel Xeon).", "Together these used 6.4 vCPU-minutes."]}}